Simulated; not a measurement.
{"formula": "Cs2YPuO6", "space_group": "Fm-3m", "property": "relaxed structure and formation energy", "method": {"name": "r²SCAN", "program": "dft", "known_error": "On compounds of Pa to Cm in our tests, with or without rVV10, it missed over 50 measured formation enthalpies by 0.07 to 0.08 eV per atom and 147 volumes by 2.2% on average."}, "notes": ["A learned potential took the relaxation's first steps, and DFT finished it. No distortion of lower symmetry was looked for, except any that an order of spins or orbitals brings, so the crystal may be unstable against one.", "The values with spin–orbit coupling rest on a further run, with no atom moved and the spins started along c. All the others leave it out. With Pa to Cm we haven't tested the coupling's effect on the formation energy against measurement, and it can differ much between functionals and between programs.", "The hull is built from a list of measured and predicted phases of these elements, in the same method. Most of those were relaxed by a learned potential and then loosely by DFT, which in a few left the potential's cell as it was.", "In our tests the cohesive energies of 22 transition metals missed by 0.4 eV per atom on average, and a compound carries its elements' errors in proportion.", "In our tests the cohesive energies of Th to Cm missed by up to 1 eV per atom.", "The density takes Pu's mass number as 244.", "The formation energy is relative to bcc Cs, hcp Y (ferromagnetic in r²SCAN, unlike the real metal; the moments lower that metal by about 40 meV per Y atom), distorted δ-Pu (not its usual form, antiferromagnetic in r²SCAN, unlike the real metal) and O₂ molecules.", "Our list of phases has no other structure of this formula, so none was compared.", "A partly filled 5f shell has several states in r²SCAN, and a calculation can end in one that is up to 0.1 eV per atom above the lowest, with another gap and another ranking of the magnetic orders.", "The moments on plutonium are the spins alone, without the orbital moment, which opposes the spin and is usually as large or larger. The real moments on plutonium, and their order, may be quite different, or they may vanish.", "Plutonium has no stable isotope, so this crystal is radioactive.", "Its gap is called direct or indirect in the zone of the magnetic cell, which is twice as large as the crystal's primitive cell and folds its bands. r²SCAN puts the filled 5f levels of plutonium too high and the empty ones too low, so the real gap may be much wider than r²SCAN's, as it was by 1.5 to 2 eV in our tests of three dioxides.", "With spin–orbit coupling a gap in r²SCAN is usually too narrow, so it needn't be nearer the real one than the gap without.", "r²SCAN can choose the wrong magnetic order, or give one to a crystal that really has none."], "values": {"formation_energy_eV_per_atom": -2.64, "energy_above_hull_meV_per_atom": 55, "cohesive_energy_eV_per_atom": 5.22, "band_gap_eV": 1.92, "gap_is_direct": false, "least_direct_gap_eV": 1.95, "density_g_per_cm3": 6.96, "volume_Å3_per_atom": 16.57, "magnetic_order": "antiferromagnetic", "kind_of_order_is_decided_in_this_method": true, "net_moment_μB_per_formula_unit": 0.0, "formation_energy_with_spin_orbit_eV_per_atom": -2.702, "band_gap_with_spin_orbit_eV": 1.46, "dimensions_of_bonding": 3, "is_polar": false, "nearest_neighbours_Å": {"Pu–O": 2.03, "Y–O": 2.33, "Cs–O": 3.09}, "neighbours": {"Cs": "12 O at 3.09 Å [CsO₁₂ cuboctahedron]", "Y": "6 O at 2.33 Å [YO₆ octahedron]", "Pu": "6 O at 2.03 Å [PuO₆ octahedron]", "O": "1 Pu at 2.03 Å, 1 Y at 2.33 Å and 4 Cs at 3.09 Å"}, "shortest_distances_of_other_pairs_Å": {"Cs–Y": 3.78, "Cs–Pu": 3.78}, "lowest_mixture_of_other_formulas": [{"formula": "Cs2PuO4", "space_group": "I4/mmm", "share_of_atoms": 0.583, "formation_energy_eV_per_atom": -2.454, "structure_is_from": "the Materials Project"}, {"formula": "Y6PuO12", "space_group": "R-3", "share_of_atoms": 0.317, "formation_energy_eV_per_atom": -3.687, "structure_is_by_analogy": true}, {"formula": "CsO2", "space_group": "C2/c", "share_of_atoms": 0.1, "formation_energy_eV_per_atom": -0.957, "structure_is_from": "our own calculations"}], "energy_above_that_mixture_meV_per_atom": 55}, "structure": {"cell": {"a": 8.719}, "sites": [["Cs", "8c", 0.25, 0.25, 0.25], ["Y", "4a", 0, 0, 0], ["Pu", "4b", 0.5, 0.5, 0.5], ["O", "24e", 0.2674, 0, 0]], "relaxed_in": "r²SCAN", "before_relaxation": {"source": "a calculated one from the Alexandria database", "space_group": "Fm-3m", "cell": {"a": 8.805}, "sites": [["Cs", "8c", 0.25, 0.25, 0.25], ["Y", "4a", 0, 0, 0], ["Pu", "4b", 0.5, 0.5, 0.5], ["O", "24e", 0.2673, 0, 0]]}}, "notes_on_the_results": {"notes": ["Through its 6 O, Y shares corners with 6 Pu. Through its 6 O, Pu shares corners with 6 Y. That count leaves out Cs."]}, "run_times": {"relaxation_and_ground_state": ["The learned potential PET-OMat, first guess at the structure, which DFT may not use (10 atoms): 8 s on 4 vCPUs (Intel Xeon).", "r²SCAN single point, 7 runs: from 4 s (10 atoms, 4×4×4 k-mesh, light settings) to 33 s (20 atoms, 32 k-points, spin-polarised, light settings) on 4 vCPUs (Intel Xeon), summing to 2.4 min.", "r²SCAN single point, 3 runs (20 atoms, spin-polarised): from 19 s to 22 s (both of those: 32 k-points, light settings) on 16 vCPUs (Intel Xeon), summing to 61 s.", "r²SCAN relaxation (10 atoms, 4×4×4 k-mesh, spin-polarised, 4 steps): 30 s on 4 vCPUs (Intel Xeon).", "r²SCAN single point with band energies, 3 runs (20 atoms, 108 k-points, spin-polarised): from 21 s (bands at 35 k-points) to 27 s (bands at 40 k-points) on 16 vCPUs (Intel Xeon), summing to 71 s.", "r²SCAN single point with band energies (20 atoms, 25 k-points, bands at 11 k-points, spin-polarised): 35 s on 4 vCPUs (Intel Xeon).", "r²SCAN+SOC single point with band energies, 2 runs (20 atoms, 25 k-points): 75 s (bands at 11 k-points) and 11 min (with a search for the band edges over many further k-points) on 16 vCPUs (Intel Xeon).", "Together these used 4.2 vCPU-hours."]}}